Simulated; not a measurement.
{"formula": "P4ON6", "space_group": "Pnnm", "property": "point defect", "of": {"defect": "N vacancy", "site": ["N", "8h", 0.1754, 0.8795, 0.2986]}, "method": {"name": "r²SCAN supercell at one k-point, searched from several starting structures in PBEsol, corrected for its size, and set against HSE06's band edges", "program": "VASP 6.6.1, with our DFT code for the band edges and the permittivity, and pydefect 0.10.1 for the correction", "known_error": "Seven anion vacancies' levels were 0.6 eV from measured ones on average, and localised holes were up to 0.8 eV too deep; formation energies were 0.5 eV off for Schottky and Frenkel pairs, nearly all in halides, and a like calculation of neutral oxygen vacancies was 0.8 eV off."}, "notes": ["The remaining notes are on the crystal's structure and ground state.", "The gap in r²SCAN is typically 20 to 30% too narrow, by our tests."], "caution": "Some of these results are doubtful; see the notes after them.", "values": {"host_band_gap_eV": 6.02, "stable_charges": [1, 0, -1, -2, -3], "further_charges_may_be_stable": true, "transition_levels": [{"charges": "+1/0", "above_valence_band_eV": null, "below_conduction_band_eV": null}, {"charges": "0/-1", "above_valence_band_eV": 2.92, "below_conduction_band_eV": 3.1, "kind": "hole localised at the defect"}, {"charges": "-1/-2", "above_valence_band_eV": 5.2, "below_conduction_band_eV": 0.81}, {"charges": "-2/-3", "above_valence_band_eV": 5.35, "below_conduction_band_eV": 0.67}], "formation_energy_with_fermi_level_at_valence_band_top_eV": {"+1": 0.02, "0": 2.06, "-1": 4.99, "-2": 10.19, "-3": 15.54}, "formation_energy_with_fermi_level_in_mid_gap_eV": 1.98, "growth_for_these_energies": {"chemical_potentials_from_elements_at_0_K_eV": {"N": -0.68}, "in_equilibrium_with": ["elemental P", "solid PON from the Materials Project"]}, "unpaired_electrons": {"+1": 0, "0": 1, "-1": 0, "-2": 1, "-3": 0}}, "structure": {"cell": {"a": 6.115, "b": 6.859, "c": 6.839}, "sites": [["P", "4e", 0, 0, 0.1859], ["P", "4g", 0.2057, 0.36, 0], ["O", "2c", 0, 0.5, 0], ["N", "4g", 0.1021, 0.137, 0], ["N", "8h", 0.1754, 0.8795, 0.2986]], "relaxed_in": "r²SCAN", "starting_structure": "a calculated one from the Materials Project"}, "ground_state": {"method": "r²SCAN", "program": "our DFT code", "energy_above_hull_meV_per_atom": 0, "magnetic_order": "none"}, "notes_on_the_results": {"notes": ["Charges from +3 to −3 were calculated, in a supercell of 88 atoms whose images lie 11.5 Å apart. There, at one mean-value k-point, away from Γ, VASP relaxed 19 defect structures with PBEsol, and then, with r²SCAN, the best at each charge that the defect held. A relaxation stops, often at its first step in the second functional, once it is predicted to gain under 4 meV more in the first or 8 meV in the second, and that gain is counted. One that runs out of steps may have up to 50 meV left. The size correction (after Kumagai and Oba) uses a static permittivity of 6.0 to 7.6 by axis. Of two sites it is on the one that is lowest at a charge of +3, by 0.24 eV in PBEsol. Its other charges were started only there, and on another site its levels may differ.", "Aligned by the mean electrostatic potential, HSE06's valence-band top lies 0.65 eV below r²SCAN's, and its conduction-band bottom 0.26 eV above r²SCAN's, whose gap is 5.11 eV with the supercell's settings. Unless it is said below, a deep level stays put while those edges move, so its depth changes by that edge's shift.", "The level (+1/0) isn't settled, since if the localised hole comes out too deep, it comes out too near the valence band. The crossing (+1/−1) doesn't depend on that, and lies 2.48 eV above the valence-band top. At the level (0/−1) the hole is localised on a pair of P that were 3.23 Å apart. Its energy is taken from the orbital that it empties, in the distorted cell with that orbital filled, since r²SCAN would spread it out, and moves with the valence-band top from r²SCAN to HSE06. In our tests holes that spread this far over their neighbours came out 0.2 to 0.3 eV too deep in a cell of the usual size.", "At a charge of +1, its 2 nearest P (at first 1.56 Å away) move about 0.15 Å inwards. At a charge of −1, its 2 nearest P (at first 1.56 Å away) move about 0.15 Å outwards. At a charge of −2, with one unpaired electron and 64% of the atoms' spin on one P, its 2 nearest P (at first 1.56 Å away) move by up to 0.1 Å outwards and 0.1 Å inwards. At a charge of −3, one P atom nearby moves 1.0 Å towards the site, and then has 1 N at 1.72 Å and 1 P at 2.03 Å. At a charge of 0 the defect has the localised hole. It is shared by two P, which close from 3.23 to 3.07 Å and hold 30% and 26% of its orbital.", "By these energies the crystal can't form from N₂ and O₂ at 1000 K and 1 bar (−1.03 eV for N and −1.10 eV for O), so the growth that needs the least of those gases is taken, whether or not it is the best.", "The following capture's numbers are only for information, and aren't settled, since the carrier is loosely trapped, and in GaN such a one's emission came out 0.8 eV too low. At a charge of 0 the defect can capture an electron from the conduction-band bottom, which frees 3.10 eV. The atoms then move, by 4.0 amu^½ Å in mass-weighted distance, and give 0.98 eV to phonons, so the emission peaks at 2.12 eV. Of that relaxation, 0.28 eV is the correction for the cell's size, mostly for the ions' polarisation beyond it. The motion and its forces are only those within the cell. By the forces that set off that motion, the phonons' mean energy is 89 meV, and so the Huang–Rhys factor is 11. That makes the band 0.69 eV wide at half its height in the cold, and 0.72 eV at 300 K. The two states' parabolas cross 1.2 eV up, which is the classical barrier to capture without light. Any error in HSE06's gap passes into these energies.", "With the Fermi level at the valence-band top, O on N's site and a distant vacancy of O together cost 2.9 eV less, so there this vacancy may turn into such a pair. By this method a hole also traps itself in the perfect crystal, by 0.50 eV, so no more than the rest of its depth binds it to the defect.", "These numbers aren't settled, and are only for information. Counted from the valence-band top, the runs put the level (+1/0) at 2.04 eV.", "With the Fermi level less than 1.03 eV below the conduction-band bottom its energy is below zero, so it would form until it had pushed the Fermi level back.", "The size correction reaches 2.5 eV, so the energy at a charge of −3 is less sure. The charge 0 may not be stable, since its hole moves with a band edge that may lie far beyond HSE06's. By this method, the last electron at a charge of −2 and −3 is bound hardly more deeply, if at all, than one that traps itself in the perfect crystal, which gains 1.32 eV with its self-interaction avoided. So it may belong or pass to the host, and those charges may not be stable. The charge −2 is stable by only 0.07 eV, which is within this method's error, so it may not be stable at all. Only the nearest neighbours are listed, so longer bonds may be left out. HSE06 often makes so wide a gap too narrow, by a few tenths of an eV or, in the widest, by over 2 eV, so levels may lie further from one edge or both than is given, and one just inside the true gap may be missed. The edges' error also passes into the formation energies of charged states, and of those with a shallow or localised carrier."]}, "run_times": {"this_property": ["Our DFT code, r²SCAN single point (22 atoms, 36 k-points): 8 s on 4 vCPUs (AMD EPYC).", "Our DFT code, HSE06 single point with band energies (22 atoms, 3×3×3 k-mesh, bands at 7 k-points): 84 s on 16 vCPUs (AMD EPYC).", "Our DFT code, r²SCAN single point with band energies (22 atoms, 90 k-points, bands at 4 k-points): 13 s on 4 vCPUs (AMD EPYC).", "Our DFT code, r²SCAN DFPT Γ-point phonons, permittivity and Born charges with their ground state (22 atoms, 36 k-points, further k-points of its own for the field's response): 30 s on 16 vCPUs (AMD EPYC).", "pydefect, finite-size charge corrections, 25 runs: 2 to 3 s each on 4 vCPUs, summing to 55 s.", "Its runs, timed or not, include those on the perfect crystal, and any on an element, but not those behind its hull of competing phases."]}}